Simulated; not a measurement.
{"formula": "MgCu2Ga3", "space_group": "Immm", "property": "electric field gradients and quadrupole couplings", "method": {"name": "r²SCAN", "program": "dft", "known_error": "In our tests on 74 crystals, 83 quadrupole couplings of various elements lay typically 10% from the measured ones, and within 25% four times in five, though small ones can be far off."}, "notes": ["The gradients are for atoms at rest. Vzz is the tensor's principal value of largest size. A coupling is the size of eQVzz/h, for the isotope's tabulated quadrupole moment Q (Stone, IAEA, INDC(NDS)-0833, 2021). A site's number counts its element's sites in the structure's order."], "caution": "Some of these results are doubtful; see the notes after them.", "structure": {"cell": {"a": 3.887, "b": 7.866, "c": 12.186}, "sites": [["Mg", "4i", 0, 0, 0.376], ["Cu", "4g", 0, 0.3445, 0], ["Cu", "4j", 0.5, 0, 0.203], ["Ga", "4h", 0, 0.3416, 0.5], ["Ga", "8l", 0, 0.2087, 0.1777]], "relaxed_in": "r²SCAN", "starting_structure": "a calculated one from the Alexandria database"}, "values": {"sites": {"Mg": {"Vzz_1e21_V_per_m2": 1.09, "asymmetry": 0.05, "isotope": "25Mg", "quadrupole_coupling_size_MHz": 5.25, "highest_NQR_line_MHz": 1.57}, "Cu1": {"Vzz_1e21_V_per_m2": -3.38, "asymmetry": 0.46, "Vzz_axis": "along b (towards a neighbouring Cu)", "isotope": "63Cu", "quadrupole_coupling_size_MHz": 18.0, "highest_NQR_line_MHz": 9.32}, "Cu2": {"Vzz_1e21_V_per_m2": 1.58, "asymmetry": 0.54, "Vzz_axis": "along c", "isotope": "63Cu", "quadrupole_coupling_size_MHz": 8.43, "highest_NQR_line_MHz": 4.41}, "Ga1": {"Vzz_1e21_V_per_m2": -7.02, "asymmetry": 0.84, "isotope": "69Ga", "quadrupole_coupling_size_MHz": 29.0, "highest_NQR_line_MHz": 16.1}, "Ga2": {"Vzz_1e21_V_per_m2": -3.94, "asymmetry": 0.91, "isotope": "69Ga", "quadrupole_coupling_size_MHz": 16.3, "highest_NQR_line_MHz": 9.21}}}, "ground_state": {"method": "r²SCAN", "program": "dft", "energy_above_hull_meV_per_atom": 57, "magnetic_order": "none"}, "notes_on_the_results": {"notes": ["By Löwdin's projections, Cu1's d orbitals hold 9.74 electrons, and dxy + dx²−y² − (dxz + dyz)/2 − dz² is −0.02, with z along the axis of Vzz; Cu2's d orbitals hold 9.72 electrons, and dxy + dx²−y² − (dxz + dyz)/2 − dz² is −0.06, with z along the axis of Vzz. These counts move charge from anions to cations, so they compare only between sites with like neighbours, and to about 0.03 electron. A positive imbalance makes Vzz more positive, but uneven p orbitals, which aren't counted, often outweigh it.", "At Mg, Ga1 and Ga2, a coarser mesh of k-points may change the gradient by up to a quarter, or by 0.04 × 10²¹ V/m² where it is small.", "Where the asymmetry is near 1, Vzz's sign and axis say little."]}, "run_times": {"this_property": ["r²SCAN single point with electric field gradients, 2 runs (12 atoms): 12 s (540 k-points) and 20 s (1,080 k-points) on 16 vCPUs (AMD EPYC).", "r²SCAN single point (12 atoms, 540 k-points): 23 s on 16 vCPUs (AMD EPYC).", "Together these used 15 vCPU-minutes."]}}